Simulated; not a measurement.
{"formula": "Mg8CuGa2", "space_group": "C2/m", "property": "orbital make-up of the electronic states", "method": {"name": "r²SCAN, with Löwdin's projections of the states", "program": "our DFT code", "known_error": "In our tests on 61 crystals, our DFT code and VASP agreed within 0.05 eV on a centre and 1 point on a share nine times in ten, but another choice of orbitals often changes a share by 10 to 60% of itself, and typically moves a centre by 0.1 eV, or by 0.3 for an early metal's d and 0.7 for a metal's p."}, "notes": ["Our DFT code projects the states on free atoms' orbitals, made orthogonal by Löwdin's method, and our own script averages over energy, so counts and shares are approximate.", "A shell's centre is the mean energy of the middle 80% of its filled states, over all its element's atoms, and its marks are the means around their 10% and 90% points. Its count includes its share of the bonds, so a formally empty shell has one too.", "Energies are from the Fermi level, and states are counted down to −12 eV, or −17 for Ga 4s and Ga 4p. A shell may have gaps between its marks, so its centre is a mean and needn't be a level. Weight in a distant band can pull a mark far out, and the centre too.", "Densities of states are of both spins, and are converged to about 5%, except beside narrow peaks and in dips. Those at the Fermi level are averaged over about 0.1 eV, so beside a steep edge they take in its tail."], "caution": "Some of these results are doubtful; see the notes after them.", "structure": {"cell": {"a": 15.579, "b": 4.573, "c": 6.604, "beta": 112.73}, "sites": [["Mg", "4i", 0.0968, 0, 0.4346], ["Mg", "4i", 0.1608, 0, 0.9345], ["Mg", "4i", 0.3092, 0, 0.7285], ["Mg", "4i", 0.4786, 0, 0.2096], ["Cu", "2a", 0, 0, 0], ["Ga", "4i", 0.3212, 0, 0.3193]], "relaxed_in": "r²SCAN", "starting_structure": "a calculated one from the Alexandria database"}, "values": {"filled_shells": {"Cu 3d": {"electrons_per_atom": 9.9, "centre_eV": -3.33, "lower_mark_eV": -3.6, "upper_mark_eV": -2.9}, "Ga 4s": {"electrons_per_atom": 1.7, "centre_eV": -6.46, "lower_mark_eV": -8.3, "upper_mark_eV": -2.5}, "Ga 4p": {"electrons_per_atom": 3.9, "centre_eV": -2.5, "lower_mark_eV": -4.9, "upper_mark_eV": -0.6}}, "states_at_the_fermi_level_per_eV_per_atom": 0.32, "mean_states_per_eV_per_atom_in_ranges_from_the_fermi_level": {"−1.5 to 0 eV": 0.33, "−0.3 to 0 eV": 0.31, "0 to 0.3 eV": 0.32, "0 to 1.5 eV": 0.33}, "shares_at_the_fermi_level_percent": {"Ga 4p": 32, "Ga 4s": 3, "Cu 3d": 1, "the rest": 64}, "states_at_the_fermi_level_per_eV_per_atom_of_its_element": {"Cu 3d": 0.043, "Ga 4s": 0.05, "Ga 4p": 0.57}}, "ground_state": {"method": "r²SCAN", "program": "our DFT code", "energy_above_hull_meV_per_atom": 45, "magnetic_order": "none"}, "notes_on_the_results": {"notes": ["Within 1.5 eV of the Fermi level the density of states, per eV and atom and averaged over about 0.1 eV, is highest (0.38) at −1.35 eV. Within 1.5 eV of the Fermi level it is lowest (0.30) at +0.30 eV.", "The rest of the states lies in shells that aren't named, such as most elements' outer s, or in no orbital, as between the atoms. At the Fermi level it is so large that the named shells are a poor description. Most metals' empty p shells aren't projected on, so their neighbours' counts and shares take in part of that weight."]}, "run_times": {"this_property": ["Our DFT code, r²SCAN single point with density of states (11 atoms, 384 k-points, 2,475-point k-mesh for the density of states): 69 s on 16 vCPUs (AMD EPYC)."]}}